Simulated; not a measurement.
{"formula": "ZnGaAlTe3Se", "space_group": "P1", "property": "Pockels effect", "method": {"name": "r²SCAN perturbation theory for χ⁽²⁾, the Raman tensors and the Born charges, and r²SCAN+rVV10 finite displacements for the vibrations at Γ, in a clamped cell at 0 K and at low optical frequency", "program": "The DFT code, with our own scripts for combining those by Veithen, Gonze and Ghosez's formula", "known_error": "In our tests on ten bulk crystals with gaps over 1.5 eV in r²SCAN, a main entry was typically 16% from the measured one and 0.6 to 1.3 times it, but three or four times off against films of AlN and GaN, and other entries were rougher."}, "notes": ["r is in Voigt's notation, with x along a, y along b and z normal to both. Symmetry gives the entries that aren't listed, and all change sign in the inverted crystal.", "Each largest value is over all polarisations of the light and directions of the field. The field's sense, which isn't given, is the one that makes r positive, and its parts' signs follow that.", "A field E changes the refractive index n by −n³rE/2.", "The electrons' and the ions' parts are given for the six largest entries only.", "The values leave out spin–orbit coupling.", "The remaining notes are on the crystal's structure and ground state.", "The gap in r²SCAN+rVV10 is typically 20 to 30% too narrow, by our tests.", "With spin–orbit coupling a gap in r²SCAN+rVV10 is usually too narrow, so it needn't be nearer the real one than the gap without."], "structure": {"cell": {"a": 5.88, "b": 5.888, "c": 7.097, "alpha": 114.34, "beta": 113.47, "gamma": 90.9}, "sites": [["Zn", "1a", 0, 0, 0], ["Ga", "1a", 0.7545, 0.2795, 0.5137], ["Al", "1a", 0.5208, 0.5218, 0.9972], ["Te", "1a", 0.1401, 0.1224, 0.7361], ["Te", "1a", 0.3795, 0.8783, 0.2717], ["Te", "1a", 0.9107, 0.4169, 0.2707], ["Se", "1a", 0.6247, 0.6392, 0.7482]], "relaxed_in": "r²SCAN+rVV10", "starting_structure": "a calculated one from the Open Quantum Materials Database"}, "values": {"largest_r_pm_per_V": 5.34, "largest_n3r_pm_per_V": 118, "largest_n3r_over_the_permittivity_along_the_field_pm_per_V": 11.3, "of_the_largest_r": {"light_polarised": "at θ = 57° from z and φ = 51° from x", "field": "at θ = 48° from z and φ = 51° from x", "electrons_part_pm_per_V": 4.95, "ions_part_pm_per_V": 0.39, "clamped_permittivity_along_the_field": 10.5, "vibrations_that_give_most": [{"frequency_cm-1": 102, "part_pm_per_V": 0.95, "kinetic_energy": "72% on Te and 19% on Ga"}, {"frequency_cm-1": 116, "part_pm_per_V": -0.35, "kinetic_energy": "49% on Se and 45% on Te"}]}, "r_pm_per_V": {"r63": 3.92, "r41": 3.79, "r52": 3.74, "r23": 1.03, "r42": 0.66, "r43": 0.58, "r51": -0.56, "r22": 0.46, "r32": 0.46, "r11": 0.22, "r62": 0.18, "r33": 0.17, "r21": 0.16, "r31": 0.12, "r13": -0.11, "r61": -0.09, "r53": 0.04, "r12": 0.02}, "electrons_parts_pm_per_V": {"r63": 3.66, "r41": 3.62, "r52": 3.59, "r23": 0.72, "r42": 0.79, "r43": 0.37}, "ions_parts_pm_per_V": {"r63": 0.26, "r41": 0.17, "r52": 0.16, "r23": 0.31, "r42": -0.13, "r43": 0.21}, "refractive_indices_for_light_polarised": {"at θ = 65° from z and φ = −49° from x": 2.731, "at θ = 89° from z and φ = 41° from x": 2.804, "at θ = 25° from z and φ = 134° from x": 2.81}}, "ground_state": {"method": "r²SCAN+rVV10", "program": "dft", "energy_above_hull_meV_per_atom": 27, "magnetic_order": "none"}, "notes_on_the_results": {"notes": ["The electrons' response keeps r²SCAN's own gap, which is about 1.7 eV on its k-mesh, though a mesh can miss the band edges. The cell is clamped, as above its acoustic resonances, so the part that a piezoelectric strain adds is left out.", "The product n³r is largest for about the same light and field as r.", "The ratio of n³r to the clamped permittivity along the field is largest for about the same light and field as r."]}, "run_times": {"this_property": ["r²SCAN DFPT Raman tensors and χ⁽²⁾ with their ground state (7 atoms, 4×4×4 k-mesh, 384-point k-mesh for the density and further k-points of its own for the field's response): 7.6 min on 16 vCPUs (AMD EPYC).", "r²SCAN+rVV10 finite-difference Γ-point phonons with their ground state (7 atoms, 96 k-points): 2.1 min on 16 vCPUs (AMD EPYC).", "r²SCAN DFPT permittivity and Born charges with their ground state (7 atoms, 96 k-points, 180-point k-mesh for the density and further k-points of its own for the field's response): 63 s on 16 vCPUs (AMD EPYC).", "Together these used 2.9 vCPU-hours."]}}